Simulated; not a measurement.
{"formula": "YbHgSn", "space_group": "P6_3mc", "property": "electric field gradients and quadrupole couplings", "method": {"name": "r²SCAN", "program": "dft", "known_error": "These runs use's own PAW data, which differ from the ground state's."}, "notes": ["The gradients are for atoms at rest. Vzz is the tensor's principal value of largest size. A coupling is the size of eQVzz/h, for the isotope's tabulated quadrupole moment Q (Stone, IAEA, INDC(NDS)-0833, 2021).", "Spin–orbit coupling is left out, which can move the gradients at and beside Yb, Hg and Sn. In our tests it moved some heavy elements' by next to nothing, and Bi's in Bi₂Se₃ by over half.", "We haven't compared a gradient at Hg with measurement, so the known error doesn't cover it.", "The remaining notes are on the crystal's structure and ground state.", "r²SCAN binds trivalent Yb too weakly, by about 0.6 eV for each Yb atom beyond its usual error, and divalent YbCl₂ by 0.4, in our tests against measurement. It also puts Yb's filled 4f levels too high, which narrows the gap of a compound of divalent Yb or closes it."], "caution": "Some of these results are doubtful; see the notes after them.", "values": {"sites": {"Yb": {"Vzz_1e21_V_per_m2": null}, "Hg": {"Vzz_1e21_V_per_m2": 7.91, "asymmetry": 0.0, "Vzz_axis": "along c (towards a neighbouring Sn)", "isotope": "201Hg", "quadrupole_coupling_size_MHz": 74.0, "highest_NQR_line_MHz": 37.0}, "Sn": {"Vzz_1e21_V_per_m2": 3.12, "asymmetry": 0.0}}}, "structure": {"cell": {"a": 4.826, "c": 7.649}, "sites": [["Yb", "2a", 0, 0, 0], ["Hg", "2b", "1/3", "2/3", 0.1843], ["Sn", "2b", "1/3", "2/3", 0.7825]], "relaxed_in": "r²SCAN", "starting_structure": "a calculated one from the Materials Project"}, "ground_state": {"method": "r²SCAN", "program": "dft", "energy_above_hull_meV_per_atom": 0, "magnetic_order": "none"}, "notes_on_the_results": {"notes": ["In 10²¹ V/m², Vzz comes out as +0.27 (asymmetry 0.00) at Yb. That isn't given as a value, since the f shell may be partly filled, and this calculation can't be relied on for which of its orbitals are filled.", "At Sn, a coarser mesh of k-points may change the gradient by up to a quarter, or by 0.04 × 10²¹ V/m² where it is small.", "The remaining notes are on the crystal's structure and ground state.", "Learned potentials relaxed some other structures of this formula and put them higher, and DFT didn't calculate them, so one may still be lower.", "Spin–orbit coupling takes the ground state's density of states at the Fermi level from 0.23 to 0.44 per eV per atom."]}, "run_times": {"this_property": ["r²SCAN single point with electric field gradients (6 atoms, 3,179 k-points): 2.4 min on 4 vCPUs (Intel Xeon).", "r²SCAN single point with electric field gradients on a coarser k-mesh as a check (6 atoms, 1,521 k-points): 40 s on 4 vCPUs (Intel Xeon).", "Together these used 12 vCPU-minutes."]}}